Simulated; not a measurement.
{"formula": "Au2O3", "space_group": "Fdd2", "property": "point defect", "of": {"defect": "interstitial Li"}, "method": {"name": "HSE06 supercell at one k-point, with the atoms held where r²SCAN left them after a search in PBEsol, and corrected for its size", "program": "VASP 6.6.1, with our DFT code for the band gap and the permittivities, and pydefect 0.10.1 for the correction", "known_error": "This sort of defect wasn't checked systematically, but donors' levels deeper than 0.1 eV were 0.3 eV from measured ones on average, and anion vacancies' 0.5 eV."}, "notes": ["Charges from +1 to −1 were calculated, in a supercell of 80 atoms whose images lie 10.5 Å apart. There, at one mean-value k-point, away from Γ, VASP relaxed eight defect structures with PBEsol, and then, with r²SCAN, the best at each charge that the defect held. A relaxation stops, often at its first step in the second functional, once it is predicted to gain under 4 meV more in the first or 8 meV in the second, and that gain is counted. One that runs out of steps may have up to 50 meV left. The size correction (after Kumagai and Oba) uses a static permittivity of 6.1 to 11.2 by axis.", "Only its likeliest places were calculated, so a lower one may have been missed. Only the nearest neighbours are listed, so longer bonds may be left out.", "The remaining notes are on the crystal's structure and ground state.", "In our tests on compounds of Rh, Ir, Pd, Pt or Au with oxygen or a halogen, the gap in r²SCAN was typically 30 to 50% narrower than HSE06's, which may itself be too wide."], "caution": "Some of these results are doubtful; see the notes after them.", "structure": {"cell": {"a": 10.539, "b": 12.871, "c": 3.907}, "sites": [["Au", "16b", 0.1168, 0.2045, 0], ["O", "8a", 0, 0, 0.0648], ["O", "16b", 0.0188, 0.3321, 0.1348]], "relaxed_in": "r²SCAN", "starting_structure": "a measured one from the Crystallography Open Database"}, "values": {"host_band_gap_eV": 2.52, "stable_charges": [1, 0], "further_charges_may_be_stable": true, "transition_levels": [{"charges": "+1/0", "above_valence_band_eV": 2.23, "below_conduction_band_eV": 0.28}]}, "ground_state": {"method": "r²SCAN", "program": "our DFT code", "energy_above_hull_meV_per_atom": 0, "magnetic_order": "none"}, "notes_on_the_results": {"notes": ["VASP then ran HSE06 on two of the defect's structures and on the perfect cell, with the atoms held. Those are the states that were stable in r²SCAN or might become so, and the hybrid hasn't tested any other charge. The valence-band top is the perfect cell's highest level, moved by r²SCAN's step from its k-point to the true top, and the gap of 2.5 eV is HSE06's by our DFT code. These values leave out spin–orbit coupling, which narrows the ground state's gap by 0.02 eV.", "As the Fermi level rises through the gap, the defect's charge goes from +1 to 0. (+1/0) lies 2.23 eV above the valence-band top and 0.28 eV below the conduction-band bottom. No negative state was found to be stable in the gap (but no starting structure put a second electron into the first one's distortion).", "Counting from the valence-band top, the study from r²SCAN's energies, in the same gap, has (+1/0) at 2.24 eV. That study's energy at a charge of 0 isn't plain r²SCAN's, whose self-interaction tends to spread a carrier. The trapped electron's energy is taken from its orbital, as calculated in the same structure without that carrier. Not all of that study's levels are settled.", "At a charge of +1, it has 2 O at 1.85 to 1.88 Å. At a charge of 0, with one unpaired electron and 44% of the atoms' spin on one Au, it has 2 O at 1.86 to 1.88 Å.", "HSE06 often makes so wide a gap too narrow, by a few tenths of an eV or, in the widest, by over 2 eV, so levels may lie further from one edge or both than is given, and one just inside the true gap may be missed."]}, "run_times": {"this_property": ["Our DFT code, r²SCAN single point (10 atoms, 81 k-points): 7 s on 4 vCPUs (AMD EPYC).", "Our DFT code, HSE06 single point with band energies (10 atoms, 162 k-points, bands at 3 k-points): 98 s on 16 vCPUs (AMD EPYC).", "Our DFT code, r²SCAN single point with band energies (10 atoms, 192 k-points, bands at 4 k-points): 13 s on 4 vCPUs (AMD EPYC).", "Our DFT code, r²SCAN DFPT Γ-point phonons, permittivity and Born charges with their ground state (10 atoms, 160 k-points, further k-points of its own for the field's response): 37 s on 16 vCPUs (AMD EPYC).", "pydefect, finite-size charge corrections, 14 runs: 2 to 3 s each on 4 vCPUs (AMD EPYC), summing to 32 s.", "Its runs, timed or not, include those on the perfect crystal, and the semilocal search for the defect's structures."]}}